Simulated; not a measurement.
{"formula": "PdPt2Zn8", "space_group": "Immm", "property": "orbital make-up of the electronic states", "method": {"name": "r²SCAN, with Löwdin's projections of the states", "program": "our DFT code", "known_error": "In our tests on 61 crystals, our DFT code and VASP agreed within 0.05 eV on a centre and 1 point on a share nine times in ten, but another choice of orbitals often changes a share by 10 to 60% of itself, and typically moves a centre by 0.1 eV, or by 0.3 for an early metal's d and 0.7 for a metal's p."}, "notes": ["Our DFT code projects the states on free atoms' orbitals, made orthogonal by Löwdin's method, and our own script averages over energy, so counts and shares are approximate.", "A shell's centre is the mean energy of the middle 80% of its filled states, over all its element's atoms, and its marks are the means around their 10% and 90% points. Its count includes its share of the bonds, so a formally empty shell has one too.", "In our tests against measurement (in arXiv:1505.05245 and arXiv:2007.11150), r²SCAN put the d states of Zn and Cd 1.6 to 3.2 eV too high.", "Energies are from the Fermi level, and states are counted down to −12 eV, or −17 for Zn 3d. A shell may have gaps between its marks, so its centre is a mean and needn't be a level. Weight in a distant band can pull a mark far out, and the centre too.", "Densities of states are of both spins, and are converged to about 5%, except beside narrow peaks and in dips. Those at the Fermi level are averaged over about 0.1 eV, so beside a steep edge they take in its tail.", "These states are calculated without spin–orbit coupling, which would split Pt 5d."], "caution": "Some of these results are doubtful; see the notes after them.", "values": {"filled_shells": {"Pd 4d": {"electrons_per_atom": 9.6, "centre_eV": -3.56, "lower_mark_eV": -5.7, "upper_mark_eV": -2.4}, "Pt 5d": {"electrons_per_atom": 9.4, "centre_eV": -3.65, "lower_mark_eV": -6.3, "upper_mark_eV": -2.2}, "Zn 3d": {"electrons_per_atom": 10.0, "centre_eV": -7.62, "lower_mark_eV": -8.2, "upper_mark_eV": -6.9}}, "states_at_the_fermi_level_per_eV_per_atom": 0.26, "mean_states_per_eV_per_atom_in_ranges_from_the_fermi_level": {"−1.5 to 0 eV": 0.3, "−0.3 to 0 eV": 0.3, "0 to 0.3 eV": 0.24, "0 to 1.5 eV": 0.24}, "shares_at_the_fermi_level_percent": {"Pt 5d": 11, "Pd 4d": 6, "Zn 3d": 2, "the rest": 81}, "states_at_the_fermi_level_per_eV_per_atom_of_its_element": {"Pd 4d": 0.16, "Pt 5d": 0.16, "Zn 3d": 0.006}}, "structure": {"cell": {"a": 4.11, "b": 6.862, "c": 11.356}, "sites": [["Pd", "2a", 0, 0, 0], ["Pt", "4i", 0, 0, 0.2966], ["Zn", "4h", 0, 0.1936, 0.5], ["Zn", "4j", 0.5, 0, 0.1475], ["Zn", "8l", 0, 0.2901, 0.1472]], "relaxed_in": "r²SCAN", "starting_structure": "a calculated one from the Alexandria database"}, "ground_state": {"method": "r²SCAN", "program": "our DFT code", "energy_above_hull_meV_per_atom": 27, "magnetic_order": "none"}, "notes_on_the_results": {"notes": ["Within 1.5 eV of the Fermi level the density of states, per eV and atom and averaged over about 0.1 eV, is highest (0.33) at −0.95 eV. Within 1.5 eV of the Fermi level it is lowest (0.22) at +0.60 eV.", "The rest of the states lies in shells that aren't named, such as most elements' outer s, or in no orbital, as between the atoms. At the Fermi level it is so large that the named shells are a poor description. Most metals' empty p shells aren't projected on, so their neighbours' counts and shares take in part of that weight."]}, "run_times": {"this_property": ["Our DFT code, r²SCAN single point with density of states (11 atoms, 9×9×9 k-mesh, 17×17×17 k-mesh for the density of states): 63 s on 16 vCPUs (AMD EPYC)."]}}